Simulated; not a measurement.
{"formula": "Tl3CmBr6", "space_group": "P2_1/c", "property": "relaxed structure and formation energy", "method": {"name": "r²SCAN+rVV10", "program": "dft", "known_error": "On compounds of Pa to Cm in our tests, with or without rVV10, it missed over 50 measured formation enthalpies by 0.07 to 0.08 eV per atom and 147 volumes by 2.2% on average."}, "notes": ["DFT took every step of the relaxation. No distortion of lower symmetry was looked for, except any that an order of spins or orbitals brings, so the crystal may be unstable against one.", "The values with spin–orbit coupling rest on a further run, with no atom moved and the spins started along c. All the others leave it out. With Pa to Cm we haven't tested the coupling's effect on the formation energy against measurement, and it can differ much between functionals and between programs.", "The hull is built from a list of measured and predicted phases of these elements, in the same method. Most of those were relaxed by a learned potential and then loosely by DFT, which in a few left the potential's cell as it was.", "In our tests the cohesive energies of Th to Cm missed by up to 1 eV per atom.", "Without spin–orbit coupling, which lowers free atoms of Tl, Pb, Bi and Po, the cohesive energy is too high.", "The density takes Cm's mass number as 247.", "A label such as Tl1 counts that element's sites, in the structure's order.", "Our list of phases has no other structure of this formula, so none was compared.", "Nearly all the compounds of Cm from which the hull is built are copies of like elements' compounds, so a missing competing phase is likelier than usual.", "Curium has no stable isotope, so this crystal is radioactive.", "Without spin–orbit coupling, the gap in r²SCAN+rVV10 of a halide of Tl or Pb is typically about 10% too narrow.", "With spin–orbit coupling a gap in r²SCAN+rVV10 is usually too narrow, so it needn't be nearer the real one than the gap without.", "r²SCAN+rVV10 can choose the wrong magnetic order, or give one to a crystal that really has none."], "caution": "Some of these results are doubtful; see the notes after them.", "values": {"formation_energy_eV_per_atom": -1.384, "energy_above_hull_meV_per_atom": 43, "cohesive_energy_eV_per_atom": 3.39, "band_gap_eV": 3.04, "gap_is_direct": false, "least_direct_gap_eV": 3.29, "density_g_per_cm3": 6.34, "volume_Å3_per_atom": 35.09, "magnetic_order": "ferromagnetic", "kind_of_order_is_decided_in_this_method": false, "net_moment_μB_per_formula_unit": 7.0, "formation_energy_with_spin_orbit_eV_per_atom": -1.323, "band_gap_with_spin_orbit_eV": 2.8, "dimensions_of_bonding": 3, "is_polar": false, "nearest_neighbours_Å": {"Cm–Br": 2.85, "Tl–Br": 3.22}, "neighbours": {"Tl1": "6 Br (2 at 3.23, 2 at 3.25 and 2 at 3.28 Å) [TlBr₆ octahedron, angles 79 to 101°]", "Tl2": "7 Br at 3.22 to 3.56 Å [1 more Br at 4.19 Å]", "Cm": "6 Br (2 at 2.85 and 4 at 2.86 Å) [CmBr₆ octahedron]", "Br1": "1 Cm at 2.86 Å and 4 Tl at 3.25 to 3.56 Å", "Br2": "1 Cm at 2.86 Å and 3 Tl (1 at 3.28, 1 at 3.38 and 1 at 3.45 Å)", "Br3": "1 Cm at 2.85 Å and 3 Tl (1 at 3.22, 1 at 3.23 and 1 at 3.30 Å)"}, "lowest_mixture_of_other_formulas": [{"formula": "Tl2CmBr5", "space_group": "Pnma", "share_of_atoms": 0.8, "formation_energy_eV_per_atom": -1.546, "structure_is_by_analogy": true}, {"formula": "TlBr", "space_group": "Pm-3m", "share_of_atoms": 0.2, "formation_energy_eV_per_atom": -0.954, "structure_is_from": "the Materials Project"}], "energy_above_that_mixture_meV_per_atom": 43}, "structure": {"cell": {"a": 7.452, "b": 8.62, "c": 12.658, "beta": 120.33}, "sites": [["Tl", "2a", 0, 0, 0], ["Tl", "4e", 0.1932, 0.1004, 0.7422], ["Cm", "2d", 0.5, 0, 0.5], ["Br", "4e", 0.1286, 0.1596, 0.4491], ["Br", "4e", 0.2797, 0.713, 0.4228], ["Br", "4e", 0.4194, 0.0635, 0.2588]], "relaxed_in": "r²SCAN+rVV10", "before_relaxation": {"source": "a guess, made by putting other elements into another crystal's structure, with its cell estimated from like compounds, by learned potentials and a fit to DFT's volumes", "space_group": "P2_1/c", "cell": {"a": 7.758, "b": 8.612, "c": 13.271, "beta": 122.16}, "sites": [["Tl", "2a", 0, 0, 0], ["Tl", "4e", 0.2051, 0.0875, 0.7414], ["Cm", "2d", 0.5, 0, 0.5], ["Br", "4e", 0.1444, 0.1662, 0.4526], ["Br", "4e", 0.2579, 0.7204, 0.4202], ["Br", "4e", 0.4101, 0.0621, 0.2644]]}}, "notes_on_the_results": {"notes": ["Through its 6 Br, Tl1 shares faces with 2 Tl, edges with 2 Tl, and corners with 4 Tl (Tl–Br–Tl 109 to 126°) and 6 Cm. Through its 7 Br, Tl2 shares a face with 1 Tl, edges with 4 Tl and 3 Cm, and corners with 6 Tl and 1 Cm. Through its 6 Br, Cm shares edges with 6 Tl, and corners with 8 Tl.", "The formation energy is relative to hcp Tl, antiferromagnetic distorted double hcp Cm and solid Br₂.", "The relaxed crystal is itself among the listed phases, one built by analogy with a form of Tl₃PuBr₆.", "The magnetic order is undecided, since the lowest states are too close to rank with confidence. The spins lie 7.5 Å or more apart and hardly couple, so they would be paramagnetic at all but the lowest temperatures.", "The band gap runs from the top of the valence bands at the zone-boundary point k = (0, 0.5, 0.5) in the majority spin to the bottom of the conduction bands at Γ in the other. The least direct gap within one spin lies at the zone-boundary point k = (0, 0.5, 0.5). Here k is in the reciprocal axes of the conventional cell."]}, "run_times": {"relaxation_and_ground_state": ["r²SCAN+rVV10 single point, 10 runs (spin-polarised): from 22 s (20 atoms, 12 k-points, light settings) to 80 s (40 atoms, 9 k-points, light settings) on 16 vCPUs (Intel Xeon), summing to 7.4 min.", "r²SCAN+rVV10 relaxation, 3 runs (20 atoms, spin-polarised): from 89 s to 4.7 min (both of those: 60 k-points, 2 steps) on 16 vCPUs (Intel Xeon), summing to 9.2 min.", "r²SCAN+rVV10 single point with band energies, 3 runs (20 atoms, spin-polarised): from 40 s (12 k-points, bands at 12 k-points) to 2.3 min (60 k-points, bands at 25 k-points) on 16 vCPUs (Intel Xeon), summing to 5.0 min.", "r²SCAN+rVV10+SOC single point with band energies, 2 runs (20 atoms, 12 k-points): 5.0 min (bands at 12 k-points) and 68 min (with a search for the band edges over many further k-points) on 16 vCPUs (Intel Xeon).", "Together these used 25 vCPU-hours."]}}